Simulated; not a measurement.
{"formula": "ThIrAl", "space_group": "P-62m", "property": "orbital make-up of the electronic states", "method": {"name": "r²SCAN, with Löwdin's projections of the states", "program": "our DFT code", "known_error": "In our tests on 61 crystals, our DFT code and VASP agreed within 0.05 eV on a centre and 1 point on a share nine times in ten, but another choice of orbitals often changes a share by 10 to 60% of itself, and typically moves a centre by 0.1 eV, or by 0.3 for an early metal's d and 0.7 for a metal's p."}, "notes": ["Our DFT code projects the states on free atoms' orbitals, made orthogonal by Löwdin's method, and our own script averages over energy, so counts and shares are approximate.", "A shell's centre is the mean energy of the middle 80% of its filled states, over all its element's atoms, and its marks are the means around their 10% and 90% points. Its count includes its share of the bonds, so a formally empty shell has one too.", "Energies are from the Fermi level, and states are counted down to −12 eV, or −17 for Th 6d and Al 3p. A shell may have gaps between its marks, so its centre is a mean and needn't be a level. Weight in a distant band can pull a mark far out, and the centre too.", "Densities of states are of both spins, and are converged to about 5%, except beside narrow peaks and in dips. Those at the Fermi level are averaged over about 0.1 eV, so beside a steep edge they take in its tail.", "The rest of the states lies in shells that aren't named, such as most elements' outer s, or in no orbital, as between the atoms. Most metals' empty p shells aren't projected on, so their neighbours' counts and shares take in part of that weight.", "The d shell of Th is wide enough to take in part of the neighbours' states, so its weight in the filled states and at the Fermi level can be too high.", "The f shell of Th is empty in the free atom, so its count is mixed in from other states, and its weight in the filled states and at the Fermi level depends much on the projection.", "These states are calculated without spin–orbit coupling, which would split Ir 5d, Th 5f and Th 6d."], "caution": "The crystal's structure or ground state is in some doubt; see the notes after the results.", "values": {"filled_shells": {"Th 6d": {"electrons_per_atom": 2.8, "centre_eV": -2.89, "lower_mark_eV": -5.4, "upper_mark_eV": -0.4}, "Th 5f": {"electrons_per_atom": 0.6, "centre_eV": -2.04, "lower_mark_eV": -3.9, "upper_mark_eV": -0.3}, "Ir 5d": {"electrons_per_atom": 7.9, "centre_eV": -2.99, "lower_mark_eV": -4.3, "upper_mark_eV": -1.7}, "Al 3p": {"electrons_per_atom": 2.0, "centre_eV": -2.9, "lower_mark_eV": -6.0, "upper_mark_eV": -0.4}}, "states_at_the_fermi_level_per_eV_per_atom": 0.52, "mean_states_per_eV_per_atom_in_ranges_from_the_fermi_level": {"−1.5 to 0 eV": 0.58, "−0.3 to 0 eV": 0.63, "0 to 0.3 eV": 0.54, "0 to 1.5 eV": 0.51}, "shares_at_the_fermi_level_percent": {"Th 6d": 37, "Al 3p": 23, "Ir 5d": 15, "Th 5f": 14, "the rest": 11}, "states_at_the_fermi_level_per_eV_per_atom_of_its_element": {"Th 6d": 0.57, "Th 5f": 0.21, "Ir 5d": 0.24, "Al 3p": 0.35}}, "structure": {"cell": {"a": 7.183, "c": 4.159}, "sites": [["Th", "3f", 0.4206, 0, 0], ["Ir", "1a", 0, 0, 0], ["Ir", "2d", "1/3", "2/3", 0.5], ["Al", "3g", 0.7734, 0, 0.5]], "relaxed_in": "r²SCAN", "starting_structure": "a calculated one from the Materials Project"}, "ground_state": {"method": "r²SCAN", "program": "our DFT code", "energy_above_hull_meV_per_atom": 0, "magnetic_order": "none"}, "notes_on_the_results": {"notes": ["Within 1.5 eV of the Fermi level the density of states, per eV and atom and averaged over about 0.1 eV, is highest (0.87) at the upper end of that range. Within 1.5 eV of the Fermi level it is lowest (0.30) at −1.30 eV.", "The remaining notes are on the crystal's structure and ground state.", "Learned potentials relaxed some other structures of this formula and put them higher, and DFT didn't calculate them, so one may still be lower."]}, "run_times": {"this_property": ["Our DFT code, r²SCAN single point with density of states (9 atoms, 324 k-points, 1,936-point k-mesh for the density of states): 23 s on 16 vCPUs (AMD EPYC)."]}}